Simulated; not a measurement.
{"formula": "LaAs2P3", "space_group": "P2_1/m", "property": "orbital make-up of the electronic states", "method": {"name": "r²SCAN, with Löwdin's projections of the states", "program": "our DFT code", "known_error": "In our tests on 61 crystals, our DFT code and VASP agreed within 0.05 eV on a centre and 1 point on a share nine times in ten, but another choice of orbitals often changes a share by 10 to 60% of itself, and typically moves a centre by 0.1 eV, or by 0.3 for an early metal's d and 0.7 for a metal's p."}, "notes": ["Our DFT code projects the states on free atoms' orbitals, made orthogonal by Löwdin's method, and our own script averages over energy, so counts and shares are approximate.", "A shell's centre is the mean energy of the middle 80% of its filled states, over all its element's atoms, and its marks are the means around their 10% and 90% points. Its count includes its share of the bonds, so a formally empty shell has one too.", "Energies are from the Fermi level, and states are counted down to −12 eV, or −17 for La 5d, As 4s, As 4p and P 3p. A shell may have gaps between its marks, so its centre is a mean and needn't be a level. Weight in a distant band can pull a mark far out, and the centre too.", "Densities of states are of both spins, and are converged to about 5%, except beside narrow peaks and in dips. Those at the Fermi level are averaged over about 0.1 eV, so beside a steep edge they take in its tail.", "The rest of the states lies in shells that aren't named, such as most elements' outer s, or in no orbital, as between the atoms. Most metals' empty p shells aren't projected on, so their neighbours' counts and shares take in part of that weight.", "The d shell of La is wide enough to take in part of the neighbours' states, so its weight in the filled states and at the Fermi level can be too high.", "The f shell of La is empty in the free atom, so its count is mixed in from other states, and its weight in the filled states and at the Fermi level depends much on the projection."], "caution": "The crystal's structure or ground state is in some doubt; see the notes after the results.", "structure": {"cell": {"a": 4.967, "b": 9.854, "c": 5.771, "beta": 107.26}, "sites": [["La", "2e", 0.0807, 0.25, 0.3861], ["As", "4f", 0.2785, 0.5517, 0.3778], ["P", "2e", 0.2837, 0.25, 0.9325], ["P", "4f", 0.3841, 0.593, 0.0219]], "relaxed_in": "r²SCAN", "starting_structure": "a calculated one, made by putting other elements into a structure from the Materials Project or the Crystallography Open Database and relaxing it with the learned potential PET-OMat"}, "values": {"filled_shells": {"La 5d": {"electrons_per_atom": 1.9, "centre_eV": -3.6, "lower_mark_eV": -10.3, "upper_mark_eV": -1.3}, "La 4f": {"electrons_per_atom": 0.2, "centre_eV": -1.99, "lower_mark_eV": -5.1, "upper_mark_eV": -0.5}, "As 4s": {"electrons_per_atom": 1.6, "centre_eV": -11.08, "lower_mark_eV": -13.9, "upper_mark_eV": -5.8}, "As 4p": {"electrons_per_atom": 3.5, "centre_eV": -3.45, "lower_mark_eV": -8.0, "upper_mark_eV": -1.1}, "P 3p": {"electrons_per_atom": 3.4, "centre_eV": -4.77, "lower_mark_eV": -10.7, "upper_mark_eV": -1.9}}, "states_at_the_fermi_level_per_eV_per_atom": 0.049, "mean_states_per_eV_per_atom_in_ranges_from_the_fermi_level": {"−1.5 to 0 eV": 0.22, "−0.3 to 0 eV": 0.077, "0 to 0.3 eV": 0.068, "0 to 1.5 eV": 0.45}, "shares_at_the_fermi_level_percent": {"As 4p": 49, "P 3p": 20, "La 5d": 14, "La 4f": 6, "As 4s": 1, "the rest": 11}, "states_at_the_fermi_level_per_eV_per_atom_of_its_element": {"La 5d": 0.04, "La 4f": 0.017, "As 4s": 0.001, "As 4p": 0.072, "P 3p": 0.019}}, "ground_state": {"method": "r²SCAN", "program": "our DFT code", "energy_above_hull_meV_per_atom": 11, "magnetic_order": "none"}, "notes_on_the_results": {"notes": ["Within 1.5 eV of the Fermi level the density of states, per eV and atom and averaged over about 0.1 eV, is highest (0.86) at the upper end of that range. Within 1.5 eV of the Fermi level it is lowest (0.038) at +0.05 eV.", "The remaining notes are on the crystal's structure and ground state.", "The ground state's bands, in r²SCAN, touch or overlap only slightly, and that functional can close a real gap."]}, "run_times": {"this_property": ["Our DFT code, r²SCAN single point with density of states (12 atoms, 224 k-points, 1,176-point k-mesh for the density of states): 40 s on 16 vCPUs (AMD EPYC)."]}}